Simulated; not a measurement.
{"material": "amorphous Ta₈₅Al₁₅ oxide", "family": "amorphous high-κ oxides", "design": {"base": "Ta", "second": "Al", "second_percent": 15, "third": null, "third_percent": 0, "fourth": null, "fourth_percent": 0, "nitrogen": 0}, "nominal_atomic_percent": {"Al": 4.48, "O": 70.15, "Ta": 25.37}, "method": "One cell of this glass, which learned potentials quenched from the melt and DFT then relaxed. One cell's values scatter about the glass's. Springs kept the hot anions from pairing. So fast a quench leaves more disorder than a real glass has, and the composition may really crystallise or unmix. VASP then calculated the cells in r²SCAN+rVV10 at one k-point, without spin. A cell counts as relaxed if no force is over 0.15 eV/Å. A learned potential proposes how the ions follow a strain or a field, and directions in which it slides are pinned. That can leave one cell's modulus a fifth too high. The moduli are Voigt's averages, an upper bound. Neighbours are counted within 1.32 times the cation's usual distance to its three nearest anions, and their means are over the cations. The mean bond length averages each kind of bond's median. The formation energy is from the elements' crystals and molecules, whose runs had their own cutoff and k-meshes, with no correction. The electrons' responses are plain r²SCAN's. The spectrum is of independent electrons on a finer mesh, with the empty bands raised by HSE06's shift. Tauc's line is fitted where α is 30,000 to 200,000 per cm, and no gap is given where it ends well below the cells' lowest transitions. The index is at 633 nm, from ε∞ in a finite field, with that spectrum's dispersion.", "check_against_measurements": {"summary": "Against measurements on dense films and bulk glasses of oxides and oxynitrides, this method's mean error, and its root-mean-square error in a change, were: density 1% low and 5% (45 cases); Young's modulus 18% low and 21% (29 cases); index 1% high and 3% (34 cases); dielectric constant κ 3% low and 37% (76 cases); Tauc gap 13% low and 23% (31 cases, and 1 with no value). Over amorphous materials of all sorts, they were 1% high and 2% for 50 bond lengths, and 1% high and 13% for 53 coordination numbers. No formation energy or thermal conductivity was compared.", "properties": {"density": {"bar": "met", "least_change_taken_as_resolved": "12%"}, "Young's modulus": {"bar": "missed, with an error in a change of 21% (23% among films), against a bar of 11% and 64% for predicting no change", "least_change_taken_as_resolved": "26%"}, "refractive index": {"bar": "missed, with an error in a change of 4.1% among films, against a bar of 3.5% and 19% for predicting no change", "least_change_taken_as_resolved": "7%"}, "dielectric constant κ": {"bar": "missed, with an error in a change of 37% (45% among films), against a bar of 15% and 90% for predicting no change", "least_change_taken_as_resolved": "57%"}, "Tauc gap": {"bar": "missed, with an error in a change of 23%, against a bar of 9% and 39% for predicting no change", "least_change_taken_as_resolved": "26%"}, "mean bond length": {"bar": "missed, with an error in a change of 2.7% among films, against a bar of 2% and 22% for predicting no change", "least_change_taken_as_resolved": "4%"}, "mean coordination number": {"bar": "missed, with an error in a change of 13% (15% among films), against a bar of 10% and 69% for predicting no change", "least_change_taken_as_resolved": "17%"}}}, "atoms_in_the_cell": {"Al": 5, "O": 70, "Ta": 25}, "density_g_per_cm3": 7.233, "youngs_modulus_gpa": 90.348, "mean_coordination": 5.333, "mean_bond_length_angstrom": 1.931, "formation_energy_ev_per_atom": -3.051, "static_dielectric_constant": 18.406, "refractive_index": 2.075, "tauc_gap_ev": 4.613, "bulk_modulus_gpa": 76.766, "shear_modulus_gpa": 34.647, "electronic_dielectric_constant": 4.133, "hse06_gap_between_levels_at_gamma_ev": 4.605, "failures": [], "structure_from_the_learned_potential": {"cubic_cell_side_angstrom": 11.105, "positions_angstrom": {"Al": [[3.103, 9.718, 4.436], [0.578, 0.852, 3.052], [4.811, 0.336, 0.018], [5.276, 10.892, 2.781], [9.477, 6.35, 3.21]], "O": [[2.542, 7.231, 6.111], [2.012, 1.87, 6.69], [7.334, 2.792, 2.383], [6.965, 4.751, 9.764], [4.994, 9.977, 10.154], [3.8, 3.247, 0.94], [10.638, 3.17, 6.296], [5.768, 4.851, 1.507], [7.714, 2.922, 5.242], [1.323, 11.081, 1.638], [10.696, 5.938, 1.835], [1.774, 1.863, 3.825], [9.049, 5.975, 5.84], [2.523, 10.805, 5.724], [3.851, 0.129, 3.816], [7.001, 8.237, 5.51], [8.864, 9.604, 3.097], [0.024, 7.286, 7.567], [2.268, 5.486, 1.562], [4.763, 7.022, 2.534], [5.53, 1.077, 1.505], [9.314, 4.581, 3.689], [8.359, 2.096, 9.927], [7.853, 7.142, 3.094], [1.066, 7.898, 1.128], [5.797, 1.364, 10.02], [2.224, 8.693, 3.197], [8.668, 0.301, 5.451], [3.645, 7.899, 0.383], [10.798, 8.338, 9.921], [7.881, 10.321, 0.473], [9.471, 5.787, 10.084], [4.557, 2.704, 3.584], [0.503, 10.077, 7.6], [6.229, 9.272, 2.742], [3.77, 0.822, 8.28], [2.423, 7.291, 9.2], [9.345, 7.894, 0.933], [8.486, 7.975, 8.342], [3.359, 3.716, 5.458], [6.63, 7.546, 0.616], [5.199, 7.28, 9.38], [5.033, 1.576, 6.014], [3.906, 5.643, 7.46], [1.231, 2.779, 0.436], [3.208, 1.05, 10.921], [5.266, 3.519, 8.156], [6.941, 0.848, 7.44], [4.082, 10.216, 1.503], [2.145, 9.86, 10.518], [4.164, 5.272, 10.456], [9.537, 8.778, 6.178], [6.453, 0.407, 3.988], [0.124, 10.715, 4.231], [8.49, 4.048, 7.718], [10.888, 7.204, 3.896], [10.485, 0.51, 11.027], [5.269, 6.033, 4.864], [9.251, 3.768, 0.583], [1.345, 4.819, 7.177], [3.204, 9.479, 7.985], [6.614, 6.112, 7.414], [1.168, 1.148, 8.969], [10.216, 1.794, 2.684], [4.509, 8.733, 4.735], [2.31, 3.6, 9.271], [9.171, 10.495, 8.801], [0.968, 5.559, 10.503], [10.605, 3.418, 9.031], [2.373, 5.896, 4.051]], "Ta": [[9.096, 3.232, 2.318], [1.741, 6.61, 7.644], [5.852, 7.754, 3.972], [1.037, 3.107, 7.988], [1.404, 1.032, 10.923], [1.291, 6.821, 2.807], [5.326, 2.988, 1.979], [8.793, 4.023, 9.696], [10.754, 6.767, 11.078], [9.093, 4.035, 5.976], [3.867, 8.624, 9.593], [5.391, 5.36, 8.751], [2.433, 4.352, 0.054], [3.229, 1.799, 4.962], [6.911, 1.238, 5.53], [2.179, 11.033, 7.584], [2.422, 9.38, 1.195], [9.606, 10.002, 4.734], [10.243, 8.898, 8.225], [8.828, 0.335, 10.329], [5.402, 1.657, 8.256], [3.595, 5.549, 5.498], [7.873, 8.72, 1.604], [5.101, 6.504, 0.785], [7.947, 7.226, 6.743]]}}, "structure_relaxed_by_dft": {"cubic_cell_side_angstrom": 10.988, "positions_angstrom": {"Al": [[3.089, 9.592, 4.481], [0.566, 0.856, 3.054], [4.764, 0.361, 10.926], [5.217, 10.768, 2.689], [9.239, 6.43, 3.003]], "O": [[2.337, 7.27, 5.95], [2.017, 1.859, 6.612], [7.313, 2.759, 2.198], [6.93, 4.713, 9.649], [4.984, 9.891, 9.981], [3.911, 3.177, 0.744], [10.588, 3.14, 6.207], [5.648, 4.846, 1.745], [7.774, 2.782, 5.057], [1.32, 0.044, 1.647], [10.872, 5.809, 2.046], [1.757, 1.863, 3.815], [9.085, 5.907, 5.889], [2.467, 10.734, 5.672], [3.823, 0.073, 3.763], [6.963, 8.222, 5.546], [8.742, 9.388, 2.947], [10.945, 7.107, 7.754], [2.831, 5.557, 1.369], [4.456, 7.165, 2.691], [5.545, 1.028, 1.409], [9.118, 4.685, 3.604], [8.306, 2.154, 9.981], [7.52, 7.031, 3.23], [1.036, 7.814, 1.2], [5.845, 1.328, 9.848], [2.16, 8.698, 3.218], [8.592, 10.974, 5.305], [3.569, 7.93, 0.254], [10.511, 8.283, 10.063], [7.78, 10.004, 0.398], [9.401, 5.806, 9.868], [4.486, 2.583, 3.495], [0.534, 9.89, 7.64], [6.112, 9.147, 2.725], [3.75, 0.833, 8.207], [2.411, 7.256, 9.116], [9.054, 7.23, 1.311], [8.301, 7.926, 8.386], [3.423, 3.612, 5.401], [6.284, 7.401, 0.653], [5.295, 7.304, 8.867], [5.06, 1.419, 5.926], [3.806, 5.663, 7.333], [1.26, 2.806, 0.444], [3.166, 1.073, 10.736], [5.218, 3.502, 7.96], [7.011, 0.876, 7.358], [4.022, 10.155, 1.416], [1.896, 9.909, 10.402], [4.242, 5.302, 10.233], [9.504, 8.602, 6.258], [6.426, 0.445, 3.812], [0.123, 10.527, 4.146], [8.386, 3.865, 7.614], [10.498, 7.518, 3.872], [10.319, 0.501, 10.952], [5.126, 5.927, 4.83], [9.292, 3.937, 0.594], [1.41, 4.805, 6.908], [3.21, 9.387, 7.841], [6.635, 5.901, 7.192], [1.123, 1.224, 8.845], [10.15, 1.847, 2.682], [4.498, 8.709, 4.924], [2.361, 3.686, 9.06], [9.079, 10.461, 8.705], [0.967, 5.476, 10.564], [10.542, 3.471, 8.899], [2.138, 5.713, 3.986]], "Ta": [[9.053, 3.285, 2.284], [1.723, 6.588, 7.55], [5.747, 7.635, 4.079], [1.039, 3.117, 7.792], [1.357, 1.015, 10.809], [1.142, 6.947, 3.0], [5.326, 2.919, 1.937], [8.753, 4.016, 9.58], [10.592, 6.652, 0.089], [9.017, 3.993, 5.89], [3.974, 8.482, 9.355], [5.416, 5.31, 8.604], [2.488, 4.265, 10.922], [3.246, 1.691, 4.894], [7.002, 1.086, 5.407], [2.15, 10.942, 7.553], [2.368, 9.306, 1.106], [9.6, 9.576, 4.566], [10.085, 8.797, 8.259], [8.656, 0.337, 10.257], [5.409, 1.641, 8.074], [3.436, 5.433, 5.448], [7.542, 8.492, 1.552], [4.663, 6.309, 1.051], [7.927, 7.175, 6.733]]}}, "run_times": ["melt and quench on the learned potential PET-MAD-S 1.6 (with VASP's single points, to correct its pressure), 6 runs (100 to 101 atoms): 7,404 to 11,068 s each on 4 vCPUs (AMD EPYC).", "r²SCAN+rVV10 relaxation in VASP, 6 runs (100 to 101 atoms): 428 to 1,124 s each on 16 vCPUs (AMD EPYC, Intel Xeon).", "r²SCAN response to a field in VASP, 4 runs (100 to 101 atoms): 1,530 to 2,588 s each on 16 vCPUs (AMD EPYC).", "r²SCAN+rVV10 force constants in VASP, 4 runs (100 to 101 atoms): 504 to 894 s each on 16 vCPUs (AMD EPYC).", "r²SCAN+rVV10 elastic constants in VASP, 6 runs (100 to 101 atoms): 626 to 2,433 s each on 16 vCPUs (AMD EPYC, Intel Xeon).", "HSE06 levels in VASP, 4 runs (100 to 101 atoms): 233 to 467 s each on 16 vCPUs (AMD EPYC).", "r²SCAN optical spectrum in VASP, 4 runs (100 to 101 atoms): 417 to 936 s each on 16 vCPUs (AMD EPYC)."]}